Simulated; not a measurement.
{"property": "hyperfine couplings of a paramagnetic defect, as ESR and ENDOR would see them", "host": "hafnon, HfSiO₄", "formula": "HfSiO4", "defect": "Al on a site of Si next to F on a site of O", "symbol": "Al_Si–F_O", "charge": 1, "spin_S": "1/2", "method": "Every coupling is calculated by DFT, and not measured, in the plane-wave PAW program VASP 6.6.1 (a patched build), with the tensors as in Szász, Hornos, Marsman and Gali (Phys. Rev. B 88, 075202). Each is under its method's name: the screened hybrid HSE06; DD-PBE0, an unscreened hybrid with a share of 1/ε∞ = 0.269 of exact exchange (with ε∞ from r²SCAN in our DFT code); the meta-GGA r²SCAN; or the GGA PBEsol. With less exact exchange a trapped carrier tends to spread further. The cell has 180 sites, on r²SCAN's lattice from our DFT code, with the Γ point alone, a cutoff of 400 eV and the PAW files Al_GW, F, Hf_sv, O and Si_GW. The starting structure and the spin came from an earlier search over sites, shapes and spins, in r²SCAN and HSE06 in our DFT code. HSE06 relaxed it at that spin, aiming at forces under 0.05 eV/Å. Each method was then made self-consistent at that one structure and spin, from HSE06's orbitals. The contact term includes VASP's perturbative term for the core's polarisation at F and O, which VASP finds with a GGA's potential in every method. It leaves out the frozen core's polarisation at Al, Hf and Si. No quadrupole coupling is given for Hf, as the field gradient there depends too much on the PAW file or on spin–orbit coupling. The calculation is scalar-relativistic, with no spin–orbit coupling, and so has no g shift and no orbital term. It has no vibrations either. Nuclear spins, moments and abundances are from EasySpin's table, after Stone (IAEA INDC(NDS)-0658 and 0650).", "lab_check": "For nuclei other than transition-metal guests' own, the method passed its check against 73 measured couplings of 45 centres: HSE06's median error in a coupling's size was 7%, with 65 within 30%. DD-PBE0's was 7%, r²SCAN's 10% and PBEsol's 19%. HSE06's median error in 16 measured quadrupole couplings' sizes was 8%, and 58 of 71 centres had the point group of their source's model. Signs weren't checked, and many of the measured values were read from abstracts or from others' tables. Another 8 measured centres have no finished calculation.", "known_error": "In tests in HSE06 on a few centres, the largest coupling of the atom with the most spin changed by up to 7% in a cell twice as large (5 centres, in SiC, AlN, Si₃N₄ and HfO₂), by up to 3% with a higher cutoff and finer grids (9 centres), and by under 1% when relaxed further (10). In the first two of those tests, weaker couplings changed by up to 11% and 6%. All of those were at the Γ point. For five more centres in smaller cells of InGaZnO₄, In₂O₃ and ZnO, three of them at a mean-value point, the higher cutoff and finer grids changed none by over 4%. In narrower gaps the spin reaches further, and the errors are larger: for Se⁺ in Si, in PBEsol, 512 sites on a mesh changed the nearest Si's coupling by about 20%, and a weaker one by over a factor of two. Each PAW file was tested on a few small radicals or free ions, against all-electron X2C in PySCF in the same functional, with the coupling's operator by our own code. Each isotope below has VASP's error in a for the worst test with s-like spin, and for the worst with pure p or d spin, whose a comes from polarisation alone, where there was such a test. Those errors are percentages of the all-electron HSE06 value, and a positive one lies on the side away from zero. With p or d spin, much of r²SCAN's and PBEsol's difference from HSE06 in a is this error in the core's treatment, so b and the atoms' spins compare the functionals more fairly. The field gradients weren't tested in that way. Quadrupole couplings of B, Zn, Ga, Ge and In may be somewhat off. Searching 61 defects again, with three times the random moves, found a lower state at 7 of their 183 stable charges (4%).", "definitions": "Couplings are for H = S·A·I, with the state's whole spin S, and include the sign of the isotope's magnetic moment. The isotropic part a is the contact term. The axial part b is half of the dipolar principal value of largest size, so an axial tensor has a + 2b along its axis and a − b across it. At g = 2, 28.0 MHz splits a line by 1 mT. Vzz is the electric field gradient's principal value of largest size, and η is |Vxx − Vyy|/|Vzz|. In the methods other than HSE06, b and Vzz are from the principal values whose axes lie nearest to HSE06's. An atom's spin is the net spin, in electrons, of all the space that is nearer to it than to any other atom, so a vacancy's is shared among its neighbours. The parts by angular momentum are those within its PAW sphere, which misses much of a diffuse orbital and can take in some of a neighbour's. Places are in Å from the defect's middle. They and the axes are in the Cartesian frame of the primitive cell below. A small v is a vacancy.", "notes": ["The quadrupole coupling of Al may be somewhat too small, through its PAW file."], "structure_in_HSE06": {"in_words": "One Al lies on a 4-fold site of Si, with 3 O at 1.68 to 1.79 Å and 1 F at 1.73 Å. One F lies on a 3-fold site of O, with 1 Al at 1.73 Å, 2 Hf at 2.19 to 2.48 Å and 6 O at 2.46 to 2.84 Å. Those two atoms are 1.73 Å apart.", "atoms_as_element_x_y_z_spin": ["Al -0.07 -0.70 -0.51 0.00", "F 0.07 0.70 0.51 0.00", "O -1.19 -0.57 -1.74 0.02", "O 0.08 -1.82 0.74 0.01", "O 1.33 -0.59 -1.61 0.83", "Hf 0.08 2.84 1.00 0.00", "O 0.08 1.49 2.84 0.00", "Hf 0.09 -0.67 2.58 0.00", "O -1.12 2.71 -0.91 0.00", "O 1.29 2.71 -0.90 0.00", "O -1.96 -0.54 2.05 0.00", "O 2.13 -0.54 2.05 0.00"]}, "spin_on_all_atoms_by_element": {"HSE06": {"Al": 0.0, "F": 0.0, "Hf": -0.02, "O": 1.02, "Si": 0.0}, "DD-PBE0": {"Al": 0.0, "F": 0.0, "Hf": -0.02, "O": 1.02, "Si": 0.0}, "r²SCAN": {"Al": -0.01, "F": 0.0, "Hf": -0.03, "O": 1.04, "Si": -0.01}, "PBEsol": {"Al": 0.0, "F": 0.0, "Hf": -0.03, "O": 1.04, "Si": -0.01}}, "isotopes": {"²⁷Al": {"I": "5/2", "γ/2π_MHz/T": 11.103, "Q_barn": 0.1466, "natural_abundance_percent": 100.0, "tests_on_radicals": {"with s-like spin": {"all_electron_a_in_HSE06_MHz": 640, "VASP's_error_percent": {"HSE06": -1, "r²SCAN": -5, "PBEsol": 0}}, "with pure p spin": {"all_electron_a_in_HSE06_MHz": -118, "VASP's_error_percent": {"HSE06": 4, "r²SCAN": 11, "PBEsol": -4}}, "VASP's_error_in_b_in_HSE06_percent": 0}}, "¹⁹F": {"I": "1/2", "γ/2π_MHz/T": 40.078, "natural_abundance_percent": 100.0, "tests_on_radicals": {"with s-like spin": {"all_electron_a_in_HSE06_MHz": 999, "VASP's_error_percent": {"HSE06": -1, "r²SCAN": 7, "PBEsol": 0}}, "with pure p spin": {"all_electron_a_in_HSE06_MHz": 153, "VASP's_error_percent": {"HSE06": 32, "r²SCAN": 205, "PBEsol": 59}}, "VASP's_error_in_b_in_HSE06_percent": 1}}, "¹⁷O": {"I": "5/2", "γ/2π_MHz/T": -5.774, "Q_barn": -0.0256, "natural_abundance_percent": 0.038, "tests_on_radicals": {"with s-like spin": {"all_electron_a_in_HSE06_MHz": -275, "VASP's_error_percent": {"HSE06": 3, "r²SCAN": 15, "PBEsol": 6}}, "with pure p spin": {"all_electron_a_in_HSE06_MHz": -58.8, "VASP's_error_percent": {"HSE06": 5, "r²SCAN": 69, "PBEsol": 19}}, "VASP's_error_in_b_in_HSE06_percent": 2}}, "¹⁷⁷Hf": {"I": "7/2", "γ/2π_MHz/T": 1.728, "Q_barn": 3.37, "natural_abundance_percent": 18.6, "tests_on_radicals": {"with pure d spin": "none", "with s-like spin": {"all_electron_a_in_HSE06_MHz": 511, "VASP's_error_percent": {"HSE06": 10, "r²SCAN": 10, "PBEsol": 12}}, "VASP's_error_in_b_in_HSE06_percent": -7}}, "²⁹Si": {"I": "1/2", "γ/2π_MHz/T": -8.465, "natural_abundance_percent": 4.6832, "tests_on_radicals": {"with s-like spin": {"all_electron_a_in_HSE06_MHz": -416, "VASP's_error_percent": {"HSE06": 1, "r²SCAN": -5, "PBEsol": 2}}, "with pure p spin": {"all_electron_a_in_HSE06_MHz": -145, "VASP's_error_percent": {"HSE06": 3, "r²SCAN": -15, "PBEsol": 8}}, "VASP's_error_in_b_in_HSE06_percent": -1}}}, "about_the_shells": "No symmetry was imposed on the runs. The approximate point group has those of the crystal's operations that keep the nearby atoms within 0.07 Å (0.2 Å in a flexible network, if its bonds match), and the main spins and their couplings within 15%, in HSE06 or on a mesh if one was run. Spins and tensors are averaged over it, since the supercell and its k-point often have less symmetry than the defect. Where they split like nuclei by more than that, the group found is too low. A shell is the nuclei of one element that lie about as far from the defect's middle and whose principal values match within about 5% of the largest, by symmetry or by chance. Its values are their mean, and its place, neighbours and axis are those of one of them. Only the defect's own atoms, those with the most spin and the most strongly coupled are given, and none that lies nearly as close to the defect's image in the next cell. The values are for one frozen structure, whose spin can be gathered on fewer atoms than ESR finds. A real centre that hops or tunnels between like distortions shows their average, and one on another of the host's sites may differ.", "approximate_point_group": "C1", "shells": [{"nucleus": "²⁷Al", "count": 1, "role": "the defect's own", "place_Å": "-0.07 -0.70 -0.51", "from_the_nearest_atom_with_the_most_spin_Å": 1.79, "neighbours": "3 O at 1.68 to 1.79 Å and 1 F at 1.73 Å", "spin_on_each_atom": {"HSE06": -0.003, "DD-PBE0": -0.003, "r²SCAN": -0.005, "PBEsol": -0.002}, "spin_in_its_sphere_in_HSE06": {"s": -0.003, "p": -0.005, "d": 0.001}, "isotropic_a_MHz": {"HSE06": -23.2, "DD-PBE0": -23.3, "r²SCAN": -22.5, "PBEsol": -16.6}, "axial_b_MHz": {"HSE06": 1.4, "DD-PBE0": 1.41, "r²SCAN": 1.04, "PBEsol": 0.76}, "principal_values_in_HSE06_MHz": [-25.0, -24.3, -20.4], "axis_of_b_in_HSE06": "-0.68 -0.02 0.73", "quadrupole_coupling_eQVzz/h_MHz": {"HSE06": -21.1, "DD-PBE0": -21.3, "r²SCAN": -19.4, "PBEsol": -18.8}, "η_in_HSE06": 0.36}, {"nucleus": "¹⁹F", "count": 1, "role": "the defect's own", "place_Å": "0.07 0.70 0.51", "from_the_nearest_atom_with_the_most_spin_Å": 2.78, "neighbours": "1 Al at 1.73 Å and 2 Hf at 2.19 to 2.48 Å", "spin_on_each_atom": {"HSE06": 0.002, "DD-PBE0": 0.002, "r²SCAN": 0.002, "PBEsol": 0.002}, "spin_in_its_sphere_in_HSE06": {"p": 0.003}, "isotropic_a_MHz": {"HSE06": -1.75, "DD-PBE0": -1.05, "r²SCAN": -3.88, "PBEsol": -4.51}, "core's_part_of_a_in_HSE06_MHz": -3.94, "axial_b_MHz": {"HSE06": 8.2, "DD-PBE0": 8.27, "r²SCAN": 6.93, "PBEsol": 5.64}, "principal_values_in_HSE06_MHz": [14.7, -10.3, -9.65], "axis_of_b_in_HSE06": "-0.60 0.24 0.77"}, {"nucleus": "¹⁷O", "count": 1, "role": "the one with the most spin in HSE06", "place_Å": "1.33 -0.59 -1.61", "neighbours": "1 Al at 1.79 Å and 2 Hf at 2.20 to 2.36 Å", "spin_on_each_atom": {"HSE06": 0.831, "DD-PBE0": 0.849, "r²SCAN": 0.626, "PBEsol": 0.437}, "spin_in_its_sphere_in_HSE06": {"s": 0.012, "p": 0.661}, "isotropic_a_MHz": {"HSE06": -47.2, "DD-PBE0": -48.7, "r²SCAN": -73.8, "PBEsol": -16.0}, "core's_part_of_a_in_HSE06_MHz": 104, "axial_b_MHz": {"HSE06": -124, "DD-PBE0": -126, "r²SCAN": -94.3, "PBEsol": -63.5}, "principal_values_in_HSE06_MHz": [-295, 77.5, 75.5], "axis_of_b_in_HSE06": "-0.05 1.00 -0.01", "quadrupole_coupling_eQVzz/h_MHz": {"HSE06": -14.3, "DD-PBE0": -14.7, "r²SCAN": -10.1, "PBEsol": -5.92}, "η_in_HSE06": 0.2}, {"nucleus": "¹⁷O", "count": 1, "place_Å": "0.13 -2.62 -3.05", "from_the_nearest_atom_with_the_most_spin_Å": 2.76, "neighbours": "1 Si at 1.63 Å and 2 Hf at 2.11 to 2.31 Å", "spin_on_each_atom": {"HSE06": 0.034, "DD-PBE0": 0.032, "r²SCAN": 0.044, "PBEsol": 0.045}, "spin_in_its_sphere_in_HSE06": {"s": 0.001, "p": 0.031}, "isotropic_a_MHz": {"HSE06": -5.02, "DD-PBE0": -5.18, "r²SCAN": -6.01, "PBEsol": -2.44}, "core's_part_of_a_in_HSE06_MHz": 5.12, "axial_b_MHz": {"HSE06": -6.41, "DD-PBE0": -6.06, "r²SCAN": -7.79, "PBEsol": -7.31}, "principal_values_in_HSE06_MHz": [-17.8, 1.45, 1.33], "axis_of_b_in_HSE06": "0.63 0.59 0.50", "quadrupole_coupling_eQVzz/h_MHz": {"HSE06": 3.03, "DD-PBE0": 3.03, "r²SCAN": 2.56, "PBEsol": 2.27}, "η_in_HSE06": 0.8}, {"nucleus": "¹⁷O", "count": 1, "place_Å": "0.14 1.47 -3.05", "from_the_nearest_atom_with_the_most_spin_Å": 2.79, "neighbours": "1 Si at 1.63 Å and 2 Hf at 2.11 to 2.32 Å", "spin_on_each_atom": {"HSE06": 0.034, "DD-PBE0": 0.032, "r²SCAN": 0.046, "PBEsol": 0.045}, "spin_in_its_sphere_in_HSE06": {"s": 0.001, "p": 0.031}, "isotropic_a_MHz": {"HSE06": -5.09, "DD-PBE0": -5.24, "r²SCAN": -6.39, "PBEsol": -2.54}, "core's_part_of_a_in_HSE06_MHz": 5.08, "axial_b_MHz": {"HSE06": -6.36, "DD-PBE0": -5.99, "r²SCAN": -7.96, "PBEsol": -7.24}, "principal_values_in_HSE06_MHz": [-17.8, 1.33, 1.19], "axis_of_b_in_HSE06": "0.64 -0.58 0.51", "quadrupole_coupling_eQVzz/h_MHz": {"HSE06": 2.98, "DD-PBE0": 2.98, "r²SCAN": 2.57, "PBEsol": 2.3}, "η_in_HSE06": 0.86}, {"nucleus": "¹⁷⁷Hf", "count": 1, "place_Å": "3.49 -0.57 -2.04", "from_the_nearest_atom_with_the_most_spin_Å": 2.2, "neighbours": "8 O at 2.05 to 2.29 Å", "spin_on_each_atom": {"HSE06": -0.01, "DD-PBE0": -0.01, "r²SCAN": -0.011, "PBEsol": -0.007}, "spin_in_its_sphere_in_HSE06": {"p": -0.001, "d": -0.01}, "isotropic_a_MHz": {"HSE06": -14.0, "DD-PBE0": -14.1, "r²SCAN": -12.6, "PBEsol": -9.02}, "axial_b_MHz": {"HSE06": -0.77, "DD-PBE0": -0.8, "r²SCAN": -0.59, "PBEsol": -0.36}, "principal_values_in_HSE06_MHz": [-15.5, -13.4, -13.0], "axis_of_b_in_HSE06": "0.97 -0.03 -0.24"}, {"nucleus": "¹⁷O", "count": 1, "place_Å": "3.35 -1.78 -0.12", "from_the_nearest_atom_with_the_most_spin_Å": 2.77, "neighbours": "1 Si at 1.63 Å and 2 Hf at 2.13 to 2.27 Å", "spin_on_each_atom": {"HSE06": 0.025, "DD-PBE0": 0.022, "r²SCAN": 0.046, "PBEsol": 0.048}, "spin_in_its_sphere_in_HSE06": {"s": 0.001, "p": 0.023}, "isotropic_a_MHz": {"HSE06": -3.92, "DD-PBE0": -3.83, "r²SCAN": -6.78, "PBEsol": -3.07}, "core's_part_of_a_in_HSE06_MHz": 3.81, "axial_b_MHz": {"HSE06": -4.84, "DD-PBE0": -4.37, "r²SCAN": -8.01, "PBEsol": -7.79}, "principal_values_in_HSE06_MHz": [-13.6, 1.0, 0.84], "axis_of_b_in_HSE06": "0.85 -0.28 0.45", "quadrupole_coupling_eQVzz/h_MHz": {"HSE06": -2.59, "DD-PBE0": -2.62, "r²SCAN": -2.29, "PBEsol": -2.26}, "η_in_HSE06": 0.8}, {"nucleus": "²⁹Si", "count": 1, "place_Å": "3.35 -0.57 0.97", "from_the_nearest_atom_with_the_most_spin_Å": 3.28, "neighbours": "4 O at 1.63 Å", "spin_on_each_atom": {"HSE06": -0.001, "DD-PBE0": -0.001, "r²SCAN": -0.002, "PBEsol": -0.002}, "spin_in_its_sphere_in_HSE06": {"p": -0.001}, "isotropic_a_MHz": {"HSE06": 2.27, "DD-PBE0": 2.08, "r²SCAN": 4.59, "PBEsol": 4.24}, "axial_b_MHz": {"HSE06": -0.33, "DD-PBE0": -0.33, "r²SCAN": -0.28, "PBEsol": -0.22}, "principal_values_in_HSE06_MHz": [2.73, 2.47, 1.62], "axis_of_b_in_HSE06": "0.51 0.02 0.86"}], "agreement_between_methods": {"about": "Each is against HSE06. The overlap is 1 − Σ|s − s′|/Σ(|s| + |s′|) over all atoms, and is 1 where their spins are the same. The counts and the mean are over the shells above that have a principal value of 5 MHz or more in HSE06, and the mean is of the changes' sizes, in the principal value whose axis lies nearest to that of HSE06's largest. DD-PBE0 has nearly HSE06's share of exact exchange in this host, so their agreement is little test.", "DD-PBE0": {"overlap_of_the_atoms'_spins": 0.98, "shells_with_the_same_sign_of_a": "7 of 7", "same_strongest_shell": true, "mean_change_in_the_largest_principal_value_percent": 3}, "r²SCAN": {"overlap_of_the_atoms'_spins": 0.79, "shells_with_the_same_sign_of_a": "7 of 7", "same_strongest_shell": true, "mean_change_in_the_largest_principal_value_percent": 25}, "PBEsol": {"overlap_of_the_atoms'_spins": 0.61, "shells_with_the_same_sign_of_a": "7 of 7", "same_strongest_shell": true, "mean_change_in_the_largest_principal_value_percent": 31}}, "host_crystal": {"space_group": "I4_1/amd", "primitive_cell_Å": ["3.2906 3.2906 2.9854", "-3.2906 -3.2906 2.9854", "3.2906 -3.2906 -2.9854"], "supercell_matrix": [[3, 1, 1], [-1, 0, 2], [-2, -3, -2]], "nearest_image_Å": 13.7}, "run_times": ["a rough start in PBEsol or PBEsol+U, an HSE06 relaxation, and the couplings in HSE06 and then in the three other methods, in VASP (180 atoms): 10,306 s on 16 vCPUs (Intel Xeon)."]}